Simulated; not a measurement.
{"material": "amorphous Be₀.₆Mg₀.₄O₀.₇₃N₀.₁₈ on monolayer MoS₂", "family": "amorphous insulators on monolayer channels", "design": {"channel": "MoS2", "host": "Be", "guest": "Mg", "share": 0.4, "nitrogen": 0.2}, "what": "one periodic stack of amorphous Be₀.₆Mg₀.₄O₀.₇₃N₀.₁₈ and monolayer MoS₂, with two interfaces", "formula": "Be51Mg34Mo12H8N16O65S24", "method": "A stack is periodic, with one perfect trigonal prismatic sheet of 12 formula units between the two faces of a film of the insulator. The film was melted and quenched alone by the learned potential PET-MAD, with every mass set to 25 u, and four hydrogens on each face, which extra anions balance (two H₂O in an oxide). Restraints kept it within 21 Å, the anions apart, and each hydrogen on an anion near its face. That potential, with D3's dispersion, laid the sheet on the film and set the stack's height. Then r²SCAN+rVV10 relaxed its atoms for up to about eight steps at Γ, and r²SCAN at one other k-point lined up the sheet and the film's middle by the potentials at their atoms. The insulator's edges are medians over 6 cells of the glass alone, which PET-MAD quenched and r²SCAN relaxed. They are from PBE0 with 1/ε∞ of exact exchange, in one snapshot of PET-MAD's zero-point and 300 K vibrations. The sheet is cut from the 2H crystal, as r²SCAN+rVV10 relaxes that. Its edges are the free sheet's in HSE06, each moved as spin–orbit coupling moves r²SCAN's. The code is our DFT code, but for the crystal, the spin–orbit shifts and the glass's ε∞, which are VASP's.", "check_against_measurements": {"summary": "This method failed its check, against 20 barriers for holes by photoemission on MoS₂ and WS₂ of one or more layers. A change of insulator was 1.31 eV off (root mean square), where 0.5 was allowed and predicting no change gives 1.28. The values were 1.0 eV off, and the worst, one each of TiO₂ and ZnO, 2.5 eV. Three changes of channel on silica were 0.95 eV off, against 0.57. Six conduction edges by internal photoemission were from 0.4 eV too low to 1.4 eV too high. These figures are from before hydrogen was tethered to the anions in the melt. The channel's gap, which the barrier for electrons subtracts, is unchecked, as are the density, the permittivity and the bonds.", "properties": {}}, "caveats": ["The barriers rest on the dipoles of the film's faces, which the potential and the assumed amount of hydrogen set, and the standard errors leave that out. The potential feels no long-range field, and nothing keeps a film unpolarised. So a stack's barriers are for the film's middle, between faces whose own can differ by 2 eV. An insulator that is grown on a sheet may meet it quite differently, and its screening of the sheet's gap isn't included.", "A stack has a gap if r²SCAN gives it over 0.3 eV at its one k-point. The others are averaged in, and the mean is unsound if they are the majority.", "By our own rule, a cell is partly crystallised if its cations' strongest Bragg peak is over half a perfect crystal's. Glassy ones have 0.15 to 0.4 of it, and some lie between.", "The hybrid's gaps of these glasses can miss those of real films by about 2 eV either way. Silica's is 9.9 eV against a measured 8.9 (Afanas'ev and Stesmans, 2000).", "The quick quench leaves defects in some films, such as molecules of water, or silicon with under four anions."], "this_stack": {"electron_barrier_ev": 3.295, "hole_barrier_ev": -0.009, "r2scan_gap_at_one_k_point_ev": 0.513}, "mean_of_all_stacks": {"electron_barrier_ev": 3.146, "hole_barrier_ev": 0.142, "percent_with_a_gap": 62.5}, "partly_crystallised": false, "strongest_bragg_peak_of_the_cations": 0.135, "closest_pair_across_without_hydrogen": {"atoms": "S–O", "angstrom": 3.0}, "hydrogens_on_no_anion": 0, "quench_ps": 15.9, "structure_from_learned_potential": {"lattice_angstrom": [[11.0, 0.0, 0.0], [-5.5, 9.526, 0.0], [0.0, 0.0, 24.224]], "sites_fractional": [["Mo", 0.1588, 0.6465, 0.0718], ["S", 0.8232, 0.3106, 0.0076], ["S", 0.8242, 0.312, 0.1353], ["Mo", 0.3254, 0.9778, 0.0701], ["S", 0.9916, 0.6434, 0.007], ["S", 0.9912, 0.646, 0.1356], ["Mo", 0.1589, 0.1455, 0.0702], ["S", 0.8232, 0.8092, 0.0067], ["S", 0.825, 0.8118, 0.1346], ["Mo", 0.3267, 0.4792, 0.0717], ["S", 0.9925, 0.1475, 0.0066], ["S", 0.9916, 0.1442, 0.135], ["Mo", 0.4895, 0.8088, 0.0705], ["S", 0.1604, 0.4801, 0.0088], ["S", 0.1593, 0.48, 0.1361], ["Mo", 0.4922, 0.3127, 0.0703], ["S", 0.1595, 0.9782, 0.006], ["S", 0.1581, 0.9784, 0.1344], ["Mo", 0.657, 0.6438, 0.0709], ["S", 0.3256, 0.3133, 0.0066], ["S", 0.3252, 0.3113, 0.1349], ["Mo", 0.8261, 0.9778, 0.0701], ["S", 0.4907, 0.6432, 0.0065], ["S", 0.4924, 0.6458, 0.1356], ["Mo", 0.6569, 0.1442, 0.0707], ["S", 0.3238, 0.81, 0.0065], ["S", 0.3262, 0.8136, 0.1353], ["Mo", 0.8244, 0.4786, 0.0712], ["S", 0.4919, 0.1456, 0.006], ["S", 0.4898, 0.1455, 0.1337], ["Mo", 0.9914, 0.8106, 0.0704], ["S", 0.6589, 0.4786, 0.0064], ["S", 0.6581, 0.4786, 0.1353], ["Mo", 0.9915, 0.312, 0.0717], ["S", 0.657, 0.9767, 0.0071], ["S", 0.6586, 0.975, 0.1327], ["Be", 0.1725, 0.2857, 0.5586], ["Be", 0.9429, 0.7522, 0.3183], ["Mg", 0.7292, 0.5302, 0.3061], ["O", 0.1015, 0.8516, 0.3232], ["Mg", 0.5438, 0.0113, 0.8429], ["N", 0.0351, 0.8218, 0.5449], ["Be", 0.5193, 0.3765, 0.6353], ["Be", 0.5786, 0.2022, 0.4483], ["Mg", 0.5031, 0.7244, 0.3043], ["N", 0.179, 0.2036, 0.7259], ["N", 0.6401, 0.1075, 0.2415], ["O", 0.8529, 0.6591, 0.3701], ["O", 0.7703, 0.7795, 0.8269], ["Be", 0.9304, 0.2301, 0.7641], ["O", 0.9863, 0.396, 0.9005], ["Mg", 0.8649, 0.9845, 0.8414], ["O", 0.642, 0.8569, 0.6496], ["Be", 0.3496, 0.9674, 0.785], ["O", 0.5092, 0.3836, 0.8546], ["O", 0.3365, 0.5229, 0.3189], ["Mg", 0.801, 0.248, 0.8754], ["Be", 0.9932, 0.0998, 0.7156], ["O", 0.5883, 0.5307, 0.6544], ["Be", 0.4752, 0.7535, 0.4514], ["Mg", 0.1628, 0.5402, 0.287], ["O", 0.4728, 0.1445, 0.4969], ["Mg", 0.0593, 0.7553, 0.715], ["Be", 0.1268, 0.9885, 0.5278], ["Be", 0.8352, 0.9251, 0.3076], ["Be", 0.8468, 0.434, 0.4573], ["O", 0.6719, 0.332, 0.3241], ["O", 0.2687, 0.3758, 0.8208], ["O", 0.3051, 0.7524, 0.3013], ["O", 0.5628, 0.086, 0.4071], ["O", 0.8455, 0.7221, 0.27], ["O", 0.6385, 0.0584, 0.5499], ["O", 0.955, 0.48, 0.2959], ["Be", 0.2088, 0.2372, 0.7914], ["Be", 0.9718, 0.7849, 0.6085], ["Mg", 0.7597, 0.5424, 0.6953], ["Be", 0.9685, 0.1669, 0.2971], ["Be", 0.7965, 0.9437, 0.6298], ["Mg", 0.6152, 0.7184, 0.577], ["Be", 0.3238, 0.4626, 0.5957], ["O", 0.3516, 0.9855, 0.8516], ["O", 0.1995, 0.3277, 0.4015], ["O", 0.6117, 0.1285, 0.664], ["Mg", 0.2311, 0.5898, 0.6553], ["Be", 0.423, 0.4546, 0.8435], ["O", 0.8744, 0.3577, 0.3992], ["O", 0.6326, 0.7421, 0.7469], ["O", 0.916, 0.3277, 0.8066], ["N", 0.4966, 0.9433, 0.7628], ["Mg", 0.1654, 0.0448, 0.294], ["O", 0.8536, 0.6231, 0.6196], ["O", 0.389, 0.9714, 0.5809], ["N", 0.877, 0.0649, 0.7643], ["O", 0.2275, 0.8192, 0.761], ["O", 0.1329, 0.5199, 0.3725], ["O", 0.5086, 0.8109, 0.3836], ["Be", 0.3723, 0.7969, 0.3608], ["O", 0.3485, 0.3821, 0.549], ["Be", 0.7833, 0.7731, 0.7608], ["Be", 0.7852, 0.3621, 0.7903], ["Mg", 0.6942, 0.0095, 0.3823], ["N", 0.7817, 0.3699, 0.7203], ["N", 0.1714, 0.3572, 0.6248], ["Be", 0.7062, 0.531, 0.5893], ["Mg", 0.6714, 0.9405, 0.7326], ["Be", 0.1925, 0.3622, 0.6992], ["O", 0.9906, 0.0427, 0.2941], ["Mg", 0.1763, 0.9523, 0.4024], ["O", 0.461, 0.3796, 0.3564], ["O", 0.087, 0.8697, 0.6516], ["Be", 0.0433, 0.6884, 0.5206], ["O", 0.3532, 0.1241, 0.2616], ["O", 0.5842, 0.587, 0.286], ["O", 0.1202, 0.1117, 0.5628], ["Be", 0.7266, 0.341, 0.3839], ["O", 0.5914, 0.7664, 0.4951], ["Mg", 0.9565, 0.5202, 0.6137], ["Mg", 0.507, 0.6437, 0.6842], ["Mg", 0.3036, 0.5557, 0.7931], ["Mg", 0.4632, 0.2107, 0.3285], ["Be", 0.9932, 0.2653, 0.6453], ["O", 0.1062, 0.3425, 0.5118], ["Be", 0.3201, 0.1859, 0.7177], ["Mg", 0.1556, 0.9461, 0.8741], ["N", 0.692, 0.8657, 0.2684], ["O", 0.0649, 0.7617, 0.8479], ["Mg", 0.3355, 0.6931, 0.5354], ["O", 0.1547, 0.5845, 0.8185], ["O", 0.019, 0.3275, 0.7129], ["O", 0.893, 0.37, 0.5061], ["O", 0.6634, 0.5902, 0.5367], ["O", 0.4308, 0.8744, 0.4851], ["Be", 0.481, 0.0085, 0.5266], ["O", 0.7927, 0.4858, 0.8279], ["Mg", 0.9703, 0.2639, 0.4482], ["Mg", 0.7968, 0.2883, 0.2802], ["N", 0.2812, 0.8472, 0.3941], ["O", 0.8763, 0.3122, 0.6229], ["Be", 0.5532, 0.4284, 0.4152], ["Be", 0.7517, 0.2699, 0.6668], ["Mg", 0.2963, 0.4202, 0.4732], ["Mg", 0.527, 0.9422, 0.6275], ["N", 0.67, 0.3729, 0.4404], ["N", 0.1207, 0.6118, 0.5546], ["O", 0.2015, 0.0374, 0.4734], ["Be", 0.3088, 0.2734, 0.3904], ["Be", 0.8544, 0.9271, 0.4277], ["O", 0.4073, 0.6267, 0.5995], ["O", 0.0715, 0.3165, 0.272], ["Be", 0.9791, 0.4565, 0.3557], ["N", 0.9446, 0.0853, 0.6483], ["Be", 0.2189, 0.8156, 0.3304], ["Be", 0.6662, 0.6734, 0.4802], ["O", 0.7263, 0.0363, 0.8799], ["N", 0.6338, 0.227, 0.8286], ["O", 0.871, 0.71, 0.7422], ["O", 0.3857, 0.2353, 0.6571], ["Be", 0.8906, 0.822, 0.5246], ["O", 0.6087, 0.5914, 0.4229], ["Mg", 0.4805, 0.1546, 0.6153], ["N", 0.6229, 0.3545, 0.5908], ["O", 0.2703, 0.1278, 0.3637], ["Be", 0.9024, 0.6884, 0.4327], ["N", 0.8292, 0.8965, 0.5682], ["Be", 0.6444, 0.3792, 0.8443], ["Mg", 0.1752, 0.1638, 0.6423], ["Mg", 0.727, 0.9661, 0.5139], ["Be", 0.7082, 0.0154, 0.2674], ["O", 0.3267, 0.6122, 0.4616], ["Be", 0.7091, 0.7285, 0.2621], ["O", 0.3818, 0.1213, 0.7561], ["O", 0.0516, 0.5774, 0.685], ["O", 0.9806, 0.6198, 0.4598], ["Be", 0.9692, 0.0362, 0.5877], ["N", 0.8503, 0.7929, 0.4586], ["Be", 0.454, 0.4852, 0.3182], ["O", 0.3124, 0.5249, 0.7136], ["Be", 0.0345, 0.452, 0.8413], ["Be", 0.9556, 0.4324, 0.7127], ["Mg", 0.8772, 0.6798, 0.8282], ["Be", 0.6108, 0.7067, 0.8111], ["O", 0.8383, 0.0557, 0.4457], ["Be", 0.7493, 0.7175, 0.396], ["Mg", 0.1782, 0.6526, 0.434], ["Be", 0.4268, 0.9434, 0.429], ["O", 0.7948, 0.8722, 0.3694], ["O", 0.8158, 0.1285, 0.3151], ["O", 0.34, 0.7982, 0.6646], ["Mg", 0.7415, 0.2608, 0.5598], ["Mg", 0.2137, 0.8312, 0.6084], ["Be", 0.3477, 0.1594, 0.4748], ["Be", 0.1567, 0.7231, 0.8153], ["Be", 0.0495, 0.4435, 0.5298], ["Mg", 0.539, 0.3821, 0.5183], ["Mg", 0.4192, 0.1855, 0.8358], ["O", 0.2097, 0.1327, 0.8389], ["O", 0.994, 0.9762, 0.8961], ["Be", 0.3614, 0.8404, 0.7257], ["O", 0.4753, 0.6141, 0.8373], ["O", 0.4001, 0.3125, 0.4523], ["Mg", 0.5791, 0.1599, 0.7433], ["Be", 0.231, 0.4561, 0.3682], ["H", 0.63, 0.1011, 0.2001], ["H", 0.1336, 0.3043, 0.2475], ["H", 0.3815, 0.1294, 0.2238], ["H", 0.5407, 0.076, 0.2543], ["H", 0.9392, 0.9223, 0.9272], ["H", 0.1882, 0.1751, 0.8696], ["H", 0.7106, 0.0005, 0.9174], ["H", 0.0353, 0.4467, 0.9321]]}, "structure_after_r2scan": {"lattice_angstrom": [[11.0, 0.0, 0.0], [-5.5, 9.526, 0.0], [0.0, 0.0, 24.224]], "sites_fractional": [["Mo", 0.1382, 0.6113, 0.07], ["S", 0.8036, 0.2765, 0.0057], ["S", 0.8054, 0.279, 0.1342], ["Mo", 0.3045, 0.9439, 0.0695], ["S", 0.9714, 0.612, 0.0058], ["S", 0.9711, 0.6117, 0.1346], ["Mo", 0.1381, 0.1117, 0.0696], ["S", 0.8044, 0.7777, 0.0055], ["S", 0.8052, 0.7789, 0.1347], ["Mo", 0.3053, 0.4449, 0.0702], ["S", 0.972, 0.1135, 0.0055], ["S", 0.9719, 0.1115, 0.1348], ["Mo", 0.4705, 0.7765, 0.07], ["S", 0.1396, 0.4447, 0.0059], ["S", 0.139, 0.4458, 0.1349], ["Mo", 0.4714, 0.2789, 0.0692], ["S", 0.1394, 0.9449, 0.0053], ["S", 0.1381, 0.9448, 0.1343], ["Mo", 0.6383, 0.6116, 0.0701], ["S", 0.3044, 0.2786, 0.0048], ["S", 0.3048, 0.2778, 0.1343], ["Mo", 0.8058, 0.945, 0.0699], ["S", 0.4713, 0.6106, 0.0054], ["S", 0.4717, 0.6113, 0.135], ["Mo", 0.6376, 0.1107, 0.0699], ["S", 0.3045, 0.7769, 0.005], ["S", 0.3046, 0.778, 0.1346], ["Mo", 0.8046, 0.4451, 0.0698], ["S", 0.4716, 0.1113, 0.0048], ["S", 0.4694, 0.1117, 0.1329], ["Mo", 0.9714, 0.7784, 0.0699], ["S", 0.6386, 0.4456, 0.005], ["S", 0.6378, 0.4444, 0.1344], ["Mo", 0.9722, 0.2787, 0.0703], ["S", 0.6372, 0.943, 0.0062], ["S", 0.6384, 0.9425, 0.1337], ["Be", 0.1774, 0.2945, 0.5593], ["Be", 0.9453, 0.7502, 0.3152], ["Mg", 0.723, 0.5312, 0.308], ["O", 0.1033, 0.853, 0.3199], ["Mg", 0.5506, 0.0195, 0.8433], ["N", 0.0405, 0.829, 0.544], ["Be", 0.5263, 0.3849, 0.6365], ["Be", 0.5831, 0.2111, 0.4477], ["Mg", 0.5088, 0.7319, 0.3039], ["N", 0.1862, 0.213, 0.7272], ["N", 0.6339, 0.1027, 0.2419], ["O", 0.8554, 0.6638, 0.3684], ["O", 0.7768, 0.7867, 0.8294], ["Be", 0.9374, 0.2392, 0.7665], ["O", 0.976, 0.4303, 0.9047], ["Mg", 0.872, 0.9933, 0.8428], ["O", 0.6471, 0.8652, 0.651], ["Be", 0.3557, 0.9758, 0.7862], ["O", 0.5132, 0.3906, 0.8578], ["O", 0.3409, 0.5302, 0.3198], ["Mg", 0.8044, 0.2593, 0.8776], ["Be", 0.9983, 0.11, 0.7166], ["O", 0.5912, 0.5361, 0.6579], ["Be", 0.481, 0.7639, 0.4511], ["Mg", 0.1689, 0.5451, 0.2878], ["O", 0.4764, 0.1503, 0.4956], ["Mg", 0.0662, 0.764, 0.7146], ["Be", 0.1314, 0.9975, 0.5281], ["Be", 0.8401, 0.9316, 0.3055], ["Be", 0.8509, 0.4396, 0.4563], ["O", 0.6736, 0.3346, 0.3229], ["O", 0.2715, 0.3826, 0.8242], ["O", 0.3109, 0.7592, 0.2999], ["O", 0.5647, 0.0965, 0.4042], ["O", 0.8456, 0.7153, 0.2669], ["O", 0.6456, 0.0671, 0.5481], ["O", 0.9599, 0.4758, 0.2931], ["Be", 0.2128, 0.2453, 0.7928], ["Be", 0.9749, 0.7919, 0.6077], ["Mg", 0.7646, 0.5498, 0.6959], ["Be", 0.976, 0.1724, 0.2944], ["Be", 0.801, 0.9528, 0.6302], ["Mg", 0.6217, 0.7261, 0.5771], ["Be", 0.3308, 0.4719, 0.5964], ["O", 0.3558, 0.9922, 0.8536], ["O", 0.2012, 0.3338, 0.4017], ["O", 0.6159, 0.1356, 0.6635], ["Mg", 0.2375, 0.5983, 0.6565], ["Be", 0.4271, 0.4621, 0.846], ["O", 0.8768, 0.3595, 0.3972], ["O", 0.6391, 0.75, 0.7489], ["O", 0.9239, 0.3344, 0.8109], ["N", 0.5009, 0.9509, 0.7638], ["Mg", 0.169, 0.0473, 0.2942], ["O", 0.8585, 0.6295, 0.619], ["O", 0.3954, 0.9775, 0.58], ["N", 0.8831, 0.0726, 0.7664], ["O", 0.2303, 0.8284, 0.7633], ["O", 0.1357, 0.5274, 0.3721], ["O", 0.5156, 0.8217, 0.3815], ["Be", 0.3779, 0.8056, 0.3596], ["O", 0.3543, 0.3917, 0.5491], ["Be", 0.79, 0.7814, 0.7626], ["Be", 0.7894, 0.3693, 0.7917], ["Mg", 0.6986, 0.0195, 0.3818], ["N", 0.7865, 0.3744, 0.7221], ["N", 0.178, 0.3669, 0.6259], ["Be", 0.7163, 0.5377, 0.5865], ["Mg", 0.6778, 0.9483, 0.7334], ["Be", 0.1985, 0.3716, 0.7006], ["O", 0.9949, 0.046, 0.2909], ["Mg", 0.1769, 0.9567, 0.4035], ["O", 0.465, 0.3844, 0.3557], ["O", 0.0903, 0.876, 0.6509], ["Be", 0.0459, 0.6939, 0.5198], ["O", 0.3573, 0.1282, 0.2622], ["O", 0.5846, 0.5914, 0.2846], ["O", 0.1259, 0.1203, 0.5637], ["Be", 0.7293, 0.3442, 0.3828], ["O", 0.5976, 0.775, 0.4941], ["Mg", 0.9651, 0.5299, 0.6136], ["Mg", 0.5135, 0.651, 0.6863], ["Mg", 0.3074, 0.5623, 0.7953], ["Mg", 0.4648, 0.2123, 0.3306], ["Be", 0.9991, 0.2731, 0.6463], ["O", 0.1109, 0.3495, 0.5118], ["Be", 0.3265, 0.1943, 0.7187], ["Mg", 0.1606, 0.9539, 0.8736], ["N", 0.6988, 0.8686, 0.2642], ["O", 0.0687, 0.7649, 0.8529], ["Mg", 0.3396, 0.7004, 0.5349], ["O", 0.1611, 0.5942, 0.8214], ["O", 0.0242, 0.3347, 0.7147], ["O", 0.8968, 0.3754, 0.5049], ["O", 0.6695, 0.5978, 0.5356], ["O", 0.4378, 0.8834, 0.483], ["Be", 0.488, 0.0155, 0.5256], ["O", 0.7965, 0.4935, 0.8288], ["Mg", 0.9779, 0.2701, 0.4473], ["Mg", 0.7951, 0.2891, 0.2794], ["N", 0.2853, 0.8553, 0.3925], ["O", 0.8828, 0.3221, 0.6238], ["Be", 0.558, 0.436, 0.4154], ["Be", 0.7564, 0.277, 0.6673], ["Mg", 0.3003, 0.4277, 0.4735], ["Mg", 0.5291, 0.9469, 0.6289], ["N", 0.6749, 0.3815, 0.4389], ["N", 0.1244, 0.618, 0.5532], ["O", 0.2052, 0.0466, 0.4735], ["Be", 0.311, 0.2792, 0.3907], ["Be", 0.8582, 0.934, 0.4253], ["O", 0.4131, 0.6362, 0.5997], ["O", 0.0872, 0.3223, 0.2726], ["Be", 0.9819, 0.4575, 0.3539], ["N", 0.9497, 0.0936, 0.6494], ["Be", 0.2225, 0.8211, 0.3291], ["Be", 0.6705, 0.6815, 0.4788], ["O", 0.7351, 0.0478, 0.8825], ["N", 0.638, 0.2345, 0.8308], ["O", 0.8781, 0.718, 0.7437], ["O", 0.392, 0.2421, 0.6579], ["Be", 0.8965, 0.8305, 0.5232], ["O", 0.613, 0.5997, 0.4211], ["Mg", 0.4855, 0.1621, 0.6144], ["N", 0.6287, 0.3629, 0.5906], ["O", 0.2703, 0.1324, 0.3639], ["Be", 0.9036, 0.6915, 0.4315], ["N", 0.8347, 0.9036, 0.5685], ["Be", 0.6489, 0.3873, 0.8459], ["Mg", 0.1819, 0.1732, 0.6434], ["Mg", 0.735, 0.9746, 0.5134], ["Be", 0.7117, 0.017, 0.2652], ["O", 0.3322, 0.6204, 0.4599], ["Be", 0.7133, 0.7293, 0.2604], ["O", 0.3879, 0.13, 0.7578], ["O", 0.0555, 0.5842, 0.6857], ["O", 0.9824, 0.6238, 0.4587], ["Be", 0.9752, 0.043, 0.5892], ["N", 0.856, 0.8011, 0.4566], ["Be", 0.4565, 0.4908, 0.3185], ["O", 0.3177, 0.5342, 0.7157], ["Be", 0.0343, 0.4664, 0.8438], ["Be", 0.9602, 0.4381, 0.7124], ["Mg", 0.8838, 0.6869, 0.8283], ["Be", 0.617, 0.7145, 0.8128], ["O", 0.8424, 0.0624, 0.4436], ["Be", 0.7544, 0.7253, 0.3947], ["Mg", 0.1816, 0.6604, 0.4335], ["Be", 0.4301, 0.9533, 0.428], ["O", 0.7976, 0.8784, 0.3667], ["O", 0.8209, 0.1316, 0.3112], ["O", 0.3414, 0.8066, 0.6657], ["Mg", 0.749, 0.2684, 0.5602], ["Mg", 0.2173, 0.8404, 0.6066], ["Be", 0.3521, 0.1671, 0.4745], ["Be", 0.1639, 0.7335, 0.8179], ["Be", 0.0528, 0.4497, 0.5291], ["Mg", 0.5396, 0.3896, 0.5194], ["Mg", 0.4245, 0.1929, 0.8372], ["O", 0.2144, 0.1412, 0.8411], ["O", 0.9961, 0.9763, 0.8996], ["Be", 0.3643, 0.8476, 0.7269], ["O", 0.4812, 0.6216, 0.8394], ["O", 0.4038, 0.3199, 0.4518], ["Mg", 0.5841, 0.1674, 0.743], ["Be", 0.2349, 0.4646, 0.3694], ["H", 0.5999, 0.0818, 0.2025], ["H", 0.1653, 0.315, 0.2586], ["H", 0.3906, 0.1282, 0.2257], ["H", 0.5433, 0.0747, 0.2629], ["H", 0.9295, 0.8968, 0.921], ["H", 0.2019, 0.1922, 0.871], ["H", 0.7152, 0.0045, 0.9186], ["H", 0.9871, 0.5126, 0.9231]]}, "definitions": "The barrier for holes is the channel's valence edge less the insulator's, and that for electrons is the insulator's conduction edge less the channel's. By our own rule, the glass's valence edge passes over one filled level for every 20 anions, which in oxides usually puts it 0.2 to 0.7 eV under the highest, and with nitrogen can put it further. Its conduction edge passes over up to as many empty levels that are spread over fewer than ten atoms.", "run_times": ["r²SCAN and HSE06 on the channel in our DFT code, 2 runs (3 to 12 atoms): 8 to 30 s each on 16 vCPUs (AMD EPYC, Intel Xeon).", "melt, quench and vibrations of the glass with PET-MAD, 6 runs (147 atoms): 3,149 to 3,360 s each on 4 vCPUs (AMD EPYC).", "r²SCAN relaxation of the glass in our DFT code, 6 runs (147 atoms): 102 to 812 s each on 16 vCPUs (AMD EPYC, Intel Xeon).", "levels of the glass in our DFT code, once with HSE06 and twice with dielectric-dependent PBE0, 6 runs (147 atoms): 258 to 689 s each on 16 vCPUs (AMD EPYC, Intel Xeon).", "melt and quench of the film with PET-MAD, 16 runs (174 atoms): 2,611 to 4,003 s each on 4 vCPUs (AMD EPYC).", "relaxation of the sheet on the film with PET-MAD and D3, 16 runs (210 atoms): 623 to 987 s each on 4 vCPUs (AMD EPYC).", "r²SCAN+rVV10 relaxation of the stack in our DFT code, 16 runs (210 atoms): 82 to 425 s each on 16 vCPUs (AMD EPYC, Intel Xeon)."]}